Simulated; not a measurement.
{"formula": "Rb2CeTeO6", "space_group": "Fm-3m", "property": "spin–orbit splittings at the band edges", "method": {"name": "r²SCAN with spin–orbit coupling", "program": "dft", "known_error": "In our tests on 11 semiconductors with no atom heavier than tellurium, r²SCAN's split-off energies were typically 5% under the measured ones (in Carrier and Wei, arXiv:cond-mat/0403409), while its gaps are usually too narrow, and its spin splittings have had only one test against measurement (Sakano et al., arXiv:1205.3005)."}, "notes": ["The bands, and so the gap, were made self-consistent with spin–orbit coupling, with no atom moved.", "The crystal has an inversion, which with time reversal keeps every level twofold, so no band's spins are split.", "The remaining notes are on the crystal's structure and ground state.", "The gap in r²SCAN is typically 20 to 30% too narrow, by our tests."], "values": {"r²SCAN_gap_without_the_coupling_eV": 1.77, "r²SCAN_gap_with_the_coupling_eV": 1.68, "valence_top_at": "Γ", "conduction_bottom_at": "X", "valence_split_off_energy_eV": 0.018, "valence_spin_splitting_meV": 0, "valence_spin_splitting_coefficient_α_eV_Å": 0, "conduction_spin_splitting_meV": 0, "conduction_spin_splitting_coefficient_α_eV_Å": 0}, "structure": {"cell": {"a": 8.408}, "sites": [["Rb", "8c", 0.25, 0.25, 0.25], ["Ce", "4a", 0, 0, 0], ["Te", "4b", 0.5, 0.5, 0.5], ["O", "24e", 0.2685, 0, 0]], "relaxed_in": "r²SCAN", "starting_structure": "a calculated one from the Alexandria database"}, "ground_state": {"method": "r²SCAN", "program": "dft", "energy_above_hull_meV_per_atom": 0, "magnetic_order": "none"}, "notes_on_the_results": {"notes": ["Without the coupling, the valence edge at Γ is a threefold level. With it, the edge there is fourfold, counting spins, and a twofold level lies 18 meV lower, which is the split-off energy.", "Without the coupling, the conduction edge isn't a threefold level that lies clear of the other bands, so it gets no split-off energy."]}, "run_times": {"this_property": ["r²SCAN+SOC single point with band energies (10 atoms, 4×4×4 k-mesh, with a search for the band edges over many further k-points): 6 s on 16 vCPUs (Intel Xeon)."]}}